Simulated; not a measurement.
{"formula": "Ta2O5", "space_group": "C2/c", "property": "a dopant's or impurity's charge states, levels and formation energy", "of": {"defect": "interstitial Fe"}, "series": ["Guests between the atoms in Ta2O5 (C2/c)", "Fe between the atoms in different crystals"], "results": {"r²SCAN": {"method": {"name": "r²SCAN supercell at one k-point, searched from several starting structures in PBEsol, corrected for its size, and set against HSE06's band edges, with the energies of the states that are stable or nearly so from a larger supercell of 168 atoms", "program": "VASP 6.6.1 for the supercells and the alignment of the band edges, and our DFT code for the host's permittivities, gap in HSE06 and competing phases, with our own scripts for the search, the relaxations and the size correction", "known_error": "As it's run here, against 10 measured levels of interstitials (all in Si or Ge), this method was 0.08 eV off on average, or 7% of the gap (18% at worst), where guessing mid-gap is 27% off. Any that it didn't find in the gap (2) count as at its edge. That passed our mark. The tests of the method as it's run here weren't blind: the calculation, and our rules for which values count, were refined after results on those cases had been seen, though nothing was fitted to them. Formation energies were checked only for 8 interstitial 3d metals in Si, and were 0.43 eV (16%) from measured ones on average, and mostly too low.", "formation_energies": "They are VASP's, all lowered by 0.14 eV, which is our DFT code's difference from it on single points at a charge of +3, each with its own elements. That is because VASP's PAW files here are lighter. At a charge of +5 the shifted energy still lies about 0.22 eV above our DFT code's."}, "values": {"host_band_gap_in_HSE06_eV": 4.74, "stable_charges": [5, 3, 2, 1, 0], "further_charges_may_be_stable": true, "transition_levels": [{"charges": "+5/+3", "above_valence_band_eV": 1.02, "below_conduction_band_eV": 3.72}, {"charges": "+3/+2", "above_valence_band_eV": 2.65, "below_conduction_band_eV": 2.09}, {"charges": "+2/+1", "above_valence_band_eV": 3.73, "below_conduction_band_eV": 1.01}, {"charges": "+1/0", "above_valence_band_eV": 4.12, "below_conduction_band_eV": 0.62}], "formation_energy_with_fermi_level_at_valence_band_top_eV": {"+5": -10.57, "+4": -9.55, "+3": -8.53, "+2": -5.88, "+1": -2.15, "0": 1.97}, "formation_energy_with_fermi_level_in_mid_gap_eV": -1.42, "growth_for_these_energies": {"favours_the_defect": "most", "chemical_potentials_from_elements_at_0_K_eV": {"Fe": 0.0}, "in_equilibrium_with": ["elemental Fe"]}, "unpaired_electrons": {"+5": 3, "+3": 5, "+2": 4, "+1": 3, "0": 2}, "capture_of_a_carrier": {"charge_before": 2, "captures": "hole", "zero_phonon_line_eV": 2.65, "relaxation_energy_eV": 1.0, "mean_phonon_energy_meV": 60, "huang_rhys_factor": 16.6, "classical_barrier_to_nonradiative_capture_eV": 0.69, "emission_peak_if_radiative_eV": 1.65, "emission_width_at_300_K_eV": 0.63}}, "bader_charges": {"method": "Bader's partition of r²SCAN's density in our DFT code, on VASP's structures and spins, in units of e. They are usually much smaller than formal charges.", "by_the_cell's_charge": {"+5": {"guest": 1.97, "nearest_neighbours": [{"element": "O", "count": 6, "mean_charge": -1.1, "in_the_perfect_crystal": -1.19}]}, "+3": {"guest": 1.85, "nearest_neighbours": [{"element": "O", "count": 5, "mean_charge": -1.22, "in_the_perfect_crystal": -1.17}]}, "+2": {"guest": 1.49, "nearest_neighbours": [{"element": "O", "count": 5, "mean_charge": -1.24, "in_the_perfect_crystal": -1.17}]}, "+1": {"guest": 1.23, "nearest_neighbours": [{"element": "O", "count": 6, "mean_charge": -1.25, "in_the_perfect_crystal": -1.19}]}, "0": {"guest": 1.06, "nearest_neighbours": [{"element": "O", "count": 6, "mean_charge": -1.25, "in_the_perfect_crystal": -1.19}]}}}, "second_code": {"method": "Our DFT code repeated the stable states in r²SCAN as single points on VASP's structures and spins, with its own PAW files and its own energies of the elements. It then searched each for a lower electronic state, with the spin free and the atoms held. The structures, the band edges, any change in a larger supercell and any hydrogen-like estimate are taken from the first calculation, so those aren't checked.", "levels_above_valence_band": {"(+5/+3)": {"VASP_eV": 1.02, "dft_eV": 1.13, "difference_as_percent_of_the_gap": 2.3}, "(+3/+2)": {"VASP_eV": 2.65, "dft_eV": 2.71, "difference_as_percent_of_the_gap": 1.4}, "(+2/+1)": {"VASP_eV": 3.73, "dft_eV": 3.79, "difference_as_percent_of_the_gap": 1.2}, "(+1/0)": {"VASP_eV": 4.12, "dft_eV": 4.17, "difference_as_percent_of_the_gap": 1.0}}, "formation_energy_from_the_elements_in_mid_gap": {"VASP_eV": -1.28, "dft_eV": -1.42, "difference_as_percent": -10.8}, "search_by_charge": {"+5": "It found no state more than 0.05 eV lower.", "+3": "It found no state more than 0.05 eV lower.", "+2": "It found no state more than 0.05 eV lower.", "+1": "It found no state more than 0.05 eV lower.", "0": "It found no state more than 0.05 eV lower."}}}, "HSE06": {"method": {"name": "HSE06 supercell at one k-point, with the atoms relaxed from where r²SCAN left them after a search in PBEsol, and also from where the other hybrid did, and corrected for its size, with r²SCAN's changes of energy in a larger supercell of 168 atoms", "program": "Our DFT code, after the semilocal runs in VASP 6.6.1, with our own scripts for the search, the relaxations and the size correction", "known_error": "As it's run here, against 9 measured levels of interstitials (all in Si or Ge), this method was 0.13 eV off on average, or 12% of the gap (28% at worst), where guessing mid-gap is 26% off. Any that it didn't find in the gap (2) count as at its edge. That missed our pass mark, since it lacked over a fifth of the levels. It gave no value for 1 more. The tests of the method as it's run here weren't blind: the calculation, and our rules for which values count, were refined after results on those cases had been seen, though nothing was fitted to them."}, "values": {"host_band_gap_eV": 4.75, "stable_charges": null, "transition_levels": [{"charges": "+3/+2", "above_valence_band_eV": 2.57, "below_conduction_band_eV": 2.18}, {"charges": "+2/+1", "above_valence_band_eV": 4.2, "below_conduction_band_eV": 0.55}, {"charges": "+1/0", "above_valence_band_eV": 4.47, "below_conduction_band_eV": 0.28}], "capture_of_a_carrier": {"charge_before": 2, "captures": "hole", "zero_phonon_line_eV": 2.57, "relaxation_energy_eV": 1.22, "mean_phonon_energy_meV": 66, "huang_rhys_factor": 18.6, "classical_barrier_to_nonradiative_capture_eV": 0.38, "emission_peak_if_radiative_eV": 1.35, "emission_width_at_300_K_eV": 0.72}}}, "DD-RSH-CAM": {"method": {"name": "DD-RSH-CAM supercell at one k-point, with the atoms relaxed from where r²SCAN left them after a search in PBEsol, and also from where the other hybrid did, and corrected for its size, with r²SCAN's changes of energy in a larger supercell of 168 atoms", "program": "Our DFT code, after the semilocal runs in VASP 6.6.1, with our own scripts for the search, the relaxations and the size correction", "known_error": "As it's run here, against 9 measured levels of interstitials (all in Si or Ge), this method was 0.23 eV off on average, or 20% of the gap (54% at worst), and mostly too high, where guessing mid-gap is 26% off. Any that it didn't find in the gap (2) count as at its edge. That missed our pass mark, since it lacked over a fifth of the levels. It gave no value for 1 more. The tests of the method as it's run here weren't blind: the calculation, and our rules for which values count, were refined after results on those cases had been seen, though nothing was fitted to them."}, "values": {"host_band_gap_eV": 5.64, "stable_charges": null, "transition_levels": [{"charges": "+3/+2", "above_valence_band_eV": 3.64, "below_conduction_band_eV": 2.0}, {"charges": "+2/+1", "above_valence_band_eV": 5.07, "below_conduction_band_eV": 0.57}, {"charges": "+1/0", "above_valence_band_eV": 5.24, "below_conduction_band_eV": 0.4}], "capture_of_a_carrier": {"charge_before": 2, "captures": "hole", "zero_phonon_line_eV": 3.64, "relaxation_energy_eV": 1.23, "mean_phonon_energy_meV": 69, "huang_rhys_factor": 17.8, "classical_barrier_to_nonradiative_capture_eV": 1.19, "emission_peak_if_radiative_eV": 2.42, "emission_width_at_300_K_eV": 0.73}}}}, "agreement": "This defect has no settled list of stable charges in HSE06 or DD-RSH-CAM, so the functionals aren't compared on those, or on whether it has donor or acceptor levels. Of the levels that can be compared, (+3/+2) differs most: r²SCAN, HSE06 and DD-RSH-CAM put it 56%, 54% and 65% of the way up their gaps, and differ by 11% of the gap. These results aren't independent: the hybrids start from r²SCAN's structures and spins, or from each other's, and try no other charge, and r²SCAN takes HSE06's band edges. At a charge of +6 their spins differ, with a net moment of 0 μB in r²SCAN, 4 μB in HSE06 and 4 μB in DD-RSH-CAM. At a charge of +5 their spins differ, with a net moment of 3 μB in r²SCAN, 3 μB in HSE06 and 7 μB in DD-RSH-CAM.", "formation_energy_from_the_elements_in_mid_gap": {"about": "The guest comes from its element at 0 K, and any atom that it replaces returns to its own, so no compound limits their chemical potentials. The Fermi level is in the middle of HSE06's gap, and each method has its own lowest charge there. The elements have r²SCAN's structures and magnetic orders in each method, but for weak moments and moves worth under 0.05 eV, and any change that r²SCAN found in a larger supercell is added in each. Unless it's noted otherwise, the r²SCAN and rev-vdW-DF2 values are VASP's, shifted by our DFT code's difference from it on single points in r²SCAN. The HSE06 value comes from the same code and supercells as its levels, with no dispersion forces. The rev-vdW-DF2 value comes from single points in VASP on r²SCAN's structures and spins, at each charge within 0.5 eV of the lowest in r²SCAN. HSE06's and rev-vdW-DF2's formation energies haven't been checked against measurements. HSE06's value rests on elemental Fe, and a hybrid is poorly suited to a magnetic metal.", "r²SCAN": {"program": "VASP, shifted towards our DFT code", "charge": 3, "energy_eV": -1.42}, "HSE06": {"program": "our DFT code", "charge": 3, "energy_eV": -2.06, "by_charge_with_fermi_level_at_valence_band_top_eV": {"+3": -9.18, "+2": -6.61, "+1": -2.41, "0": 2.06}}, "rev-vdW-DF2": {"program": "VASP, shifted towards our DFT code", "charge": 3, "energy_eV": -0.62}, "agreement": {"on_the_sign": "they agree", "spread_eV": 1.44, "spread_as_percent_of_the_mean_size": 105}}, "explaining_quantities": {"about": "These are for the first supercell, and the charges that came out stable, except those whose energy is only an estimate. Each functional relaxes from the last one's structure, and stops once it's predicted to gain under 8 meV more (16 in r²SCAN, after its first step), so distances may be a few hundredths of an Å off its own minimum, or still the last one's. One k-point can split bonds that should be equal, by as much as 6% for a soft centre in a narrow gap, and so a splitting of that size doesn't show a real distortion. A guest's move off its site may be false too. Orbitals are Kohn–Sham ones at the supercell's one k-point, which misses the band edges, and count from that functional's own valence-band top with no correction for the cell's charge, so they aren't transition levels. The nearest atoms needn't all be bonded.", "host_band_edges_on_r²SCAN's_structure_with_the_mean_potentials_aligned": {"r²SCAN": {"valence_band_top_eV": 0.0, "conduction_band_bottom_eV": 3.63}, "HSE06": {"valence_band_top_eV": -0.72, "conduction_band_bottom_eV": 4.02}}, "host_static_permittivity_in_r²SCAN_principal_values": [20.1, 29.1, 47.3], "r²SCAN": {"moments_and_shares": "within VASP's atomic spheres", "by_charge": {"+5": {"nearest_atoms_Å": {"O": [1.79, 1.8, 1.83, 1.87, 1.91, 1.97]}, "largest_move_of_a_host_atom_Å": 0.32, "the_cell's_moment_μB": 3, "moment_on_the_guest_μB": 2.42, "highest_filled_orbital": {"eV": -0.18, "percent_on_the_guest": 1}, "lowest_empty_orbital": {"eV": 1.09, "percent_on_the_guest": 78}}, "+3": {"nearest_atoms_Å": {"O": [1.9, 1.9, 1.92, 2.0, 2.14, 2.32]}, "largest_move_of_a_host_atom_Å": 0.2, "the_cell's_moment_μB": 5, "moment_on_the_guest_μB": 4.05, "highest_filled_orbital": {"eV": 0.32, "percent_on_the_guest": 37}, "lowest_empty_orbital": {"eV": 2.3, "percent_on_the_guest": 84}}, "+2": {"nearest_atoms_Å": {"O": [1.93, 1.95, 2.01, 2.04, 2.15]}, "largest_move_of_a_host_atom_Å": 0.16, "the_cell's_moment_μB": 4, "moment_on_the_guest_μB": 3.6, "highest_filled_orbital": {"eV": 2.18, "percent_on_the_guest": 78}, "lowest_empty_orbital": {"eV": 3.49, "percent_on_the_guest": 65}}, "+1": {"nearest_atoms_Å": {"O": [1.96, 2.1, 2.1, 2.1, 2.11, 2.23]}, "largest_move_of_a_host_atom_Å": 0.13, "the_cell's_moment_μB": 3, "moment_on_the_guest_μB": 3.2, "highest_filled_orbital": {"eV": 2.66, "percent_on_the_guest": 63}, "lowest_empty_orbital": {"eV": 3.66, "percent_on_the_guest": 17}}, "0": {"nearest_atoms_Å": {"O": [1.97, 2.11, 2.11, 2.16, 2.18, 2.21]}, "largest_move_of_a_host_atom_Å": 0.11, "the_cell's_moment_μB": 2, "moment_on_the_guest_μB": 2.9, "highest_filled_orbital": {"eV": 3.1, "percent_on_the_guest": 51}, "lowest_empty_orbital": {"eV": 3.73, "percent_on_the_guest": 1}}}}, "HSE06": {"moments_and_shares": "Hirshfeld's and Voronoi's, in our DFT code", "by_charge": {"+6": {"is_settled": false, "nearest_atoms_Å": {"O": [1.79, 1.79, 1.79, 1.87, 1.89, 1.96]}, "largest_move_of_a_host_atom_Å": 0.35, "the_cell's_moment_μB": 4, "moment_on_the_guest_μB": 2.69, "highest_filled_orbital": {"eV": -0.08, "percent_on_the_guest": 0}, "lowest_empty_orbital": {"eV": 2.05, "percent_on_the_guest": 0}}, "+3": {"is_settled": false, "nearest_atoms_Å": {"O": [1.91, 1.92, 1.94, 1.99, 2.12, 2.31]}, "largest_move_of_a_host_atom_Å": 0.2, "the_cell's_moment_μB": 5, "moment_on_the_guest_μB": 4.15, "highest_filled_orbital": {"eV": -0.07, "percent_on_the_guest": 14}, "lowest_empty_orbital": {"eV": 3.87, "percent_on_the_guest": 72}}, "+2": {"is_settled": false, "nearest_atoms_Å": {"O": [1.95, 1.98, 2.02, 2.06, 2.15]}, "largest_move_of_a_host_atom_Å": 0.15, "the_cell's_moment_μB": 4, "moment_on_the_guest_μB": 3.58, "highest_filled_orbital": {"eV": 1.81, "percent_on_the_guest": 77}, "lowest_empty_orbital": {"eV": 4.82, "percent_on_the_guest": 3}}, "+1": {"is_settled": false, "nearest_atoms_Å": {"O": [1.99, 2.1, 2.11, 2.13, 2.13, 2.23]}, "largest_move_of_a_host_atom_Å": 0.13, "the_cell's_moment_μB": 3, "moment_on_the_guest_μB": 3.17, "highest_filled_orbital": {"eV": 3.02, "percent_on_the_guest": 56}, "lowest_empty_orbital": {"eV": 4.82, "percent_on_the_guest": 3}}, "0": {"is_settled": false, "nearest_atoms_Å": {"O": [1.98, 2.11, 2.13, 2.19, 2.21, 2.21]}, "largest_move_of_a_host_atom_Å": 0.11, "the_cell's_moment_μB": 2, "moment_on_the_guest_μB": 3.08, "highest_filled_orbital": {"eV": 3.86, "percent_on_the_guest": 22}, "lowest_empty_orbital": {"eV": 4.85, "percent_on_the_guest": 1}}}}, "DD-RSH-CAM": {"moments_and_shares": "Hirshfeld's and Voronoi's, in our DFT code", "by_charge": {"+6": {"is_settled": false, "nearest_atoms_Å": {"O": [1.9, 1.9, 1.97, 2.01, 2.07, 2.15]}, "largest_move_of_a_host_atom_Å": 0.73, "the_cell's_moment_μB": 4, "moment_on_the_guest_μB": 4.36, "highest_filled_orbital": {"eV": -0.17, "percent_on_the_guest": 0}, "lowest_empty_orbital": {"eV": 3.58, "percent_on_the_guest": 2}}, "+3": {"is_settled": false, "nearest_atoms_Å": {"O": [1.91, 1.92, 1.93, 1.97, 2.08, 2.27]}, "largest_move_of_a_host_atom_Å": 0.21, "the_cell's_moment_μB": 5, "moment_on_the_guest_μB": 4.35, "highest_filled_orbital": {"eV": -0.19, "percent_on_the_guest": 0}, "lowest_empty_orbital": {"eV": 5.62, "percent_on_the_guest": 18}}, "+2": {"is_settled": false, "nearest_atoms_Å": {"O": [1.96, 2.01, 2.03, 2.06, 2.16, 2.43]}, "largest_move_of_a_host_atom_Å": 0.16, "the_cell's_moment_μB": 4, "moment_on_the_guest_μB": 3.68, "highest_filled_orbital": {"eV": 1.8, "percent_on_the_guest": 80}, "lowest_empty_orbital": {"eV": 5.74, "percent_on_the_guest": 1}}, "+1": {"is_settled": false, "nearest_atoms_Å": {"O": [1.94, 2.07, 2.08, 2.09, 2.15, 2.33]}, "largest_move_of_a_host_atom_Å": 0.14, "the_cell's_moment_μB": 3, "moment_on_the_guest_μB": 3.62, "highest_filled_orbital": {"eV": 4.19, "percent_on_the_guest": 6}, "lowest_empty_orbital": {"eV": 5.74, "percent_on_the_guest": 1}}, "0": {"is_settled": false, "nearest_atoms_Å": {"O": [1.95, 2.07, 2.09, 2.09, 2.2, 2.31]}, "largest_move_of_a_host_atom_Å": 0.13, "the_cell's_moment_μB": 2, "moment_on_the_guest_μB": 3.57, "highest_filled_orbital": {"eV": 4.64, "percent_on_the_guest": 4}, "lowest_empty_orbital": {"eV": 5.72, "percent_on_the_guest": 0}}}}}, "structure": {"host": {"relaxed_in": "r²SCAN", "relaxed_by": "our DFT code", "cell": {"a": 12.823, "b": 4.867, "c": 5.535, "beta": 103.8}, "sites": [["Ta", "8f", 0.1403, 0.2463, 0.2657], ["O", "4e", 0, 0.1033, 0.25], ["O", "8f", 0.1103, 0.4453, 0.9752], ["O", "8f", 0.2049, 0.0705, 0.6276]], "starting_structure": "a calculated one from the Open Quantum Materials Database"}, "defect_in_r²SCAN": {"supercell_vectors_Å": [[6.411, -7.301, 0.028], [-7.755, -2.434, 5.341], [-5.068, -7.301, -5.397]], "the_16_nearest_atoms_from_the_guest_by_charge_Å": {"+5": [["O", 0.27, -0.73, 1.61], ["O", -1.6, -0.71, -0.43], ["O", 0.96, -1.37, -0.74], ["O", -0.64, 1.63, 0.64], ["O", -0.03, 0.65, -1.8], ["O", 1.78, 0.85, 0.02], ["Ta", 1.91, 0.07, -2.09], ["Ta", 1.12, -2.63, 0.82], ["Ta", -1.93, 0.08, -2.35], ["Ta", 1.15, 2.69, 0.82], ["O", -0.7, -3.08, 0.64], ["O", 1.41, 1.66, 2.68], ["O", 2.83, -1.5, 1.32], ["Ta", 0.43, 0.15, 3.48], ["Ta", -2.47, 2.46, 0.53], ["O", -2.81, 1.6, -1.42]], "+3": [["O", -1.61, -0.77, -0.65], ["O", 0.52, -0.78, 1.66], ["O", -0.5, 1.78, 0.55], ["O", 1.19, -1.36, -0.85], ["O", 0.11, 0.71, -2.01], ["O", 2.11, 0.95, -0.1], ["Ta", 1.29, -2.52, 0.67], ["Ta", 2.01, 0.12, -2.15], ["Ta", -1.73, 0.13, -2.42], ["Ta", 1.33, 2.69, 0.67], ["O", -0.54, -3.02, 0.53], ["O", -2.33, -1.36, 1.98], ["Ta", -2.36, -2.39, 0.45], ["Ta", 0.59, 0.17, 3.35], ["Ta", -2.32, 2.53, 0.43], ["O", 1.58, 1.69, 2.58]], "+2": [["O", -0.45, -1.76, 0.64], ["O", -1.62, 0.89, -0.62], ["O", 1.27, 1.37, -0.76], ["O", 0.58, 0.83, 1.78], ["O", 0.2, -0.73, -2.01], ["O", 2.28, -0.95, 0.01], ["Ta", -1.63, -0.13, -2.28], ["Ta", 2.07, -0.08, -2.03], ["Ta", 1.37, 2.51, 0.79], ["Ta", 1.36, -2.59, 0.73], ["O", -0.45, 3.08, 0.63], ["Ta", -2.25, 2.41, 0.53], ["O", -2.25, 1.41, 2.08], ["O", -2.59, -1.63, -1.43], ["Ta", -2.3, -2.54, 0.54], ["Ta", 0.65, -0.1, 3.43]], "+1": [["O", -0.72, 1.64, 0.8], ["O", -1.77, -1.02, -0.48], ["O", 1.09, -1.62, -0.77], ["O", 0.38, -0.97, 1.82], ["O", 0.01, 0.6, -2.02], ["O", 2.1, 0.73, 0.06], ["Ta", 1.86, -0.09, -1.94], ["Ta", 1.14, 2.39, 0.8], ["Ta", -1.82, -0.07, -2.14], ["Ta", 1.11, -2.64, 0.81], ["O", -0.68, -3.25, 0.71], ["O", 1.44, 1.47, 2.73], ["O", -2.81, 1.47, -1.36], ["Ta", -2.51, 2.33, 0.6], ["Ta", 0.43, -0.07, 3.49], ["O", 1.09, 3.25, -0.82]], "0": [["O", -0.91, 1.64, 0.61], ["O", 0.28, -1.03, 1.82], ["O", 0.97, -1.64, -0.91], ["O", 2.04, 0.69, -0.01], ["O", -1.85, -1.01, -0.55], ["O", -0.13, 0.63, -2.12], ["Ta", 0.97, 2.3, 0.72], ["Ta", 1.71, -0.09, -2.0], ["Ta", 0.96, -2.59, 0.74], ["Ta", -1.93, -0.07, -2.21], ["O", 1.33, 1.47, 2.67], ["O", -0.82, -3.27, 0.61], ["Ta", 0.29, -0.05, 3.43], ["O", 0.99, 3.23, -0.89], ["O", 2.8, -1.67, 1.28], ["O", -2.95, 1.46, -1.45]]}}}, "notes": {"on all the methods": ["Charges from +6 to 0 were calculated, in a supercell of 70 atoms whose images lie 9.7 Å apart. There, at one mean-value k-point, away from Γ, VASP relaxed 143 defect structures with PBEsol, and then, with r²SCAN, the best at each charge that the defect held. A relaxation stops, often at its first step in the second functional, once it is predicted to gain under 4 meV more in the first or 8 meV in the second (16 after its first step), and that gain is counted. One that runs out of steps may have up to 50 meV left. The size correction (after Kumagai and Oba) uses a static permittivity of 20 to 47 by axis. Of the structures in PBEsol, 72 began from random places, at charges of +5, +4, +3, +2, +1 and 0. Where PBEsol left other forms near the best there, the lowest few were relaxed in r²SCAN too. Last, five in PBEsol began from the best structure of a nearby charge. That stage, with its finds carried to nearby charges, lowered the first supercell's own state by 0.11 eV at +2.", "Only its likeliest places and some random ones were calculated, so a lower one may have been missed.", "A guest that takes a host atom's site, and leaves that atom between the others, can count as this defect too, but the search often misses such forms. The values aren't compared with those of the two as separate defects, which may cost less.", "Only the nearest neighbours are listed, so longer bonds may be left out.", "Every value leaves out spin–orbit coupling, which in r²SCAN narrows the host's gap by 0.03 eV (1%).", "The host was relaxed with its symmetry kept. On a coarser k-mesh that both codes took, VASP's gap with the supercell's PAW files differs from our DFT code's in HSE06 by −0.093 eV (−2.0%), and in DD-RSH-CAM by −0.162 eV (−2.9%). The conduction-band bottom is set by our DFT code's gap, so depths below it from VASP's cells would change by as much against VASP's own.", "DD-RSH-CAM's share of exact exchange comes from the electronic permittivity in r²SCAN, and wasn't made self-consistent. Fitted to the screening in the random-phase approximation on r²SCAN's bands, its inverse range is 1.43 Å⁻¹.", "The search can still miss a lower structure. In 91 settled defects of a random sample, twelve further random starting structures at each charge that they held lowered the least energy at some Fermi level by over 0.1 eV in 11, in r²SCAN's first supercell. The median of those falls was 0.4 eV (17% of the gap), and the largest 1.9 eV. Counting unstable charges too, 27 of 424 states fell by over 0.1 eV. This record's values include no such further random structures.", "At a charge of +2, the stage with random starts replaced the search's earlier state, for a gain of under 0.5 eV. That earlier state didn't go on to any larger supercell or hybrid, where it could be the lower. ", "To scale any error here, 0.1 eV is 2.1% of this crystal's gap in HSE06. The tests and other runs of ours that the methods' notes cite mostly used earlier builds of the programs."], "on r²SCAN": ["Aligned by the mean electrostatic potential, HSE06's valence-band top lies 0.72 eV below r²SCAN's, and its conduction-band bottom 0.39 eV above r²SCAN's, whose gap is 3.63 eV with the supercell's settings. Unless it is said below, a deep level stays put while those edges move, so its depth changes by that edge's shift.", "With r²SCAN, VASP also relaxed the states that are stable or nearly so in a larger supercell, of 168 atoms whose images lie 12.8 Å apart, and corrected them likewise. That changed their energies by +0.37 eV at +5, +0.27 eV at +4, +0.09 eV at +3, +0.01 eV at +2, 0.00 eV at +1 and +0.02 eV at 0. The results include those changes, while the structures and the relaxation that follows a capture are the first cell's. Any other charge takes the change of the nearest one that was repeated. Counting from the valence-band top, the first cell alone gave (+5/+4) at 1.13 eV; (+4/+3) at 1.19 eV; (+3/+2) at 2.74 eV; (+2/+1) at 3.74 eV; (+1/0) at 4.09 eV. A still larger cell might move (+5/+3) by up to as much again, either way.", "The level (+5/+3) takes more than one electron at once, but there the charge +4 lies 0.00 eV higher, so near that a negative U isn't shown.", "At a charge of +2, with four unpaired electrons and 88% of the atoms' spin on one Fe, it has 5 O at 1.93 to 2.15 Å. At a charge of +1, with three unpaired electrons and 82% of the atoms' spin on one Fe, it has 6 O at 1.96 to 2.23 Å. At a charge of +3, with five unpaired electrons and 84% of the atoms' spin on one Fe, it has 5 O at 1.90 to 2.14 Å. At a charge of 0, with two unpaired electrons and 72% of the atoms' spin on one Fe, it has 6 O at 1.97 to 2.21 Å. At a charge of +5, with three unpaired electrons and 82% of the atoms' spin on one Fe, it has 6 O at 1.79 to 1.97 Å.", "At a charge of +2 the defect can capture a hole from the valence-band top, which frees 2.65 eV. The atoms then move, by 2.2 amu^½ Å in mass-weighted distance, and give 1.00 eV to phonons, so the emission peaks at 1.65 eV. Of that relaxation, 0.42 eV is the correction for the cell's size, mostly for the ions' polarisation beyond it. The motion and its forces are only those within the cell. By the forces that set off that motion, the phonons' mean energy is 60 meV, and so the Huang–Rhys factor is 17. That makes the band 0.57 eV wide at half its height in the cold, and 0.63 eV at 300 K. The two states' parabolas cross 0.69 eV up, which is the classical barrier to capture without light. Any error in HSE06's gap passes into these energies. Stiff modes rule the phonons' mean energy, so the Huang–Rhys factor is a lower bound. This isn't the light of a transition within Fe's own d or f shells, which wasn't calculated. The hole is taken from its band's edge, though by this method it first traps itself in this crystal, by 0.50 eV, which would lower the zero-phonon line by as much. In our tests of an earlier version of this method in GaN, emission peaks were 0.15 to 0.9 eV too low, or 4 to 26% of its gap.", "Where Fe has a partly filled d or f shell, its levels are less sure, since r²SCAN misplaces such a shell. At a charge of +6 a state with four unpaired electrons lay lowest in PBEsol, but had some of its charge in a band. So the one that was kept, with no unpaired electrons, may be an excited state, and that charge more stable than it seems. No run was made at a negative charge, since the search stops where PBEsol shows no level of the defect's own for more electrons, so such a state isn't ruled out. At a charge of +5 the correction for the cell's size is 1.7 eV. It takes the charge as a point, and hasn't been tested here at so high a charge, so what rests on that state is less sure than usual.", "No formation energy is given at a charge of +6, where the spin that lay lowest in PBEsol had some of its charge in a band, so that the one that was kept may be an excited state.", "With the Fermi level less than 2.94 eV above the valence-band top its energy is below zero, so it would form until it had pushed the Fermi level back.", "The size correction reaches 1.7 eV in the first supercell, so the energy at a charge of +5 is less sure. In such a compound of Ta, HSE06's gap may be too wide as well as too narrow, and the levels' depths err with it. The edges' error also passes into the formation energies of charged states, and of those with a shallow or localised carrier.", "The chemical potentials rest on energies at 0 K in r²SCAN, by our DFT code, of the elements, the host and any competing phases, each relaxed within its symmetry and searched for lower magnetic states in small cells. Those phases were picked from lists of known and predicted crystals by earlier calculations and learned potentials' estimates, so one may have been missed. Unmeasured cells that seem to be only the host with a little of the guest weren't counted."], "on HSE06": ["Our DFT code then relaxed the perfect cell and 13 of the defect's structures in HSE06, on the same lattice. The perfect cell's atoms moved by up to 0.04 Å, which gained 0.10 eV, and the defect's structures were given the same moves beforehand. The valence-band top and the gap of 4.75 eV are HSE06's by our DFT code for the crystal's own cell, whose atoms were relaxed likewise, but on a k-mesh and with its symmetry kept. That widened the gap by 0.01 eV.", "At a charge of +6 the last holes include some on the host's atoms, up to 5.2 Å from the guest. Their level of 0.55 eV is hardly deeper, if at all, than that of a hole in the perfect crystal, which we estimate at 0.51 eV. So that charge isn't counted. Whether a charge more positive than +3 is stable isn't known.", "At each structure's end our DFT code searched for a lower electronic state, with the net spin free. The atoms were held in that search, so it can miss a state that is lower only once they have moved. For the states that count it found none more than 0.03 eV lower.", "At a charge of +6 the defect was also relaxed from the structure and spin that it has in DD-RSH-CAM, which gave no clearly lower state that it holds tightly. At a charge of +4 the defect was also relaxed from the structure and spin that it has in DD-RSH-CAM, which gave no clearly lower state that it holds tightly. At a charge of +1 the defect was also relaxed from the structure and spin that it has in DD-RSH-CAM, which gave no clearly lower state that it holds tightly. At a charge of 0 the defect was also relaxed from the structure and spin that it has in DD-RSH-CAM, which gave no clearly lower state that it holds tightly.", "With r²SCAN, VASP also relaxed the states that are stable or nearly so in a larger supercell, of 168 atoms whose images lie 12.8 Å apart, and corrected them likewise. That changed their energies by +0.37 eV at +5, +0.27 eV at +4, +0.09 eV at +3, +0.01 eV at +2, 0.00 eV at +1 and +0.02 eV at 0. HSE06 wasn't run in that cell, and its energies at those charges are given the same changes. A still larger cell might move a level by up to as much again, either way. Any other charge takes the change of the nearest one that was repeated.", "As the Fermi level rises through the gap, the defect's charge seems to go from +6 to +3, then +2, then +1, then 0. (+6/+3) isn't settled, and came out 0.55 eV above the valence-band top and 4.20 eV below the conduction-band bottom. It takes more than one electron at once (negative U), and there the charge +5 lies 0.10 eV higher and +4 lies 0.09 eV higher. (+3/+2) lies 2.57 eV above the valence-band top and 2.18 eV below the conduction-band bottom. (+2/+1) lies 4.20 eV above the valence-band top and 0.55 eV below the conduction-band bottom. (+1/0) lies 4.47 eV above the valence-band top and 0.28 eV below the conduction-band bottom. No negative state was found to be stable in the gap.", "Counting from the valence-band top, the study from r²SCAN's energies, in HSE06's gap of 4.74 eV on r²SCAN's structure, has (+5/+3) at 1.02 eV; (+3/+2) at 2.65 eV; (+2/+1) at 3.73 eV; (+1/0) at 4.12 eV.", "At a charge of +2, with four unpaired electrons and 89% of the atoms' spin on one Fe, it has 5 O at 1.95 to 2.15 Å. At a charge of +3, with five unpaired electrons and 83% of the atoms' spin on one Fe, it has 6 O at 1.91 to 2.31 Å. At a charge of +1, with three unpaired electrons and 84% of the atoms' spin on one Fe, it has 6 O at 1.99 to 2.23 Å. At a charge of 0, with two unpaired electrons and 70% of the atoms' spin on one Fe, it has 6 O at 1.98 to 2.21 Å. At a charge of +6, with four unpaired electrons and 65% of the atoms' spin on one Fe, it has 6 O at 1.79 to 1.96 Å.", "The defect's own relaxation in HSE06 gained 0.62 eV at +6, 0.07 eV at +5, 0.05 eV at +4, 0.02 eV at +3, 0.02 eV at +2, 0.01 eV at +1 and 0.04 eV at 0.", "At a charge of +2 the defect can capture a hole from the valence-band top, which frees 2.57 eV. The atoms then move, by 2.1 amu^½ Å in mass-weighted distance, and give 1.22 eV to phonons, so the emission peaks at 1.35 eV. Of that relaxation, 0.44 eV is the correction for the cell's size, mostly for the ions' polarisation beyond it. The motion and its forces are only those within the cell. By the forces that set off that motion, the phonons' mean energy is 66 meV, and so the Huang–Rhys factor is 19. That makes the band 0.67 eV wide at half its height in the cold, and 0.72 eV at 300 K. The two states' parabolas cross 0.38 eV up, which is the classical barrier to capture without light. Any error in HSE06's gap passes into these energies. Stiff modes rule the phonons' mean energy, so the Huang–Rhys factor is a lower bound. This isn't the light of a transition within Fe's own d or f shells, which wasn't calculated. This hybrid's light, as it's calculated here, wasn't checked against measurement.", "Where Fe has a partly filled d or f shell, its levels are less sure, since its starting structures and spins come from semilocal functionals, and a hybrid too can misplace such a shell. No run was made at a negative charge, since the search stops where PBEsol shows no level of the defect's own for more electrons, so such a state isn't ruled out. At a charge of +6 the correction for the cell's size is 1.0 eV. It takes the charge as a point, and hasn't been tested here at so high a charge, so what rests on that state is less sure than usual.", "In such a compound of Ta, HSE06's gap may be too wide as well as too narrow, and the levels' depths err with it.", "The search can miss holes that are trapped on separate anions, and the hybrid was given a further start for them only where its notes say so, on one choice of atoms. So a state with several holes may lie lower than any here, by some tenths of an eV or more, which would move or add levels on the valence band's side.", "No charge more positive than +6 was calculated, though it may reach one, so a level may be missing, and the formation energy too high."], "on DD-RSH-CAM": ["Our DFT code then relaxed the perfect cell and 14 of the defect's structures in DD-RSH-CAM, on the same lattice. The perfect cell's atoms moved by up to 0.07 Å, which gained 0.39 eV, and the defect's structures were given the same moves beforehand. The valence-band top and the gap of 5.64 eV are DD-RSH-CAM's by our DFT code for the crystal's own cell, whose atoms were relaxed likewise, but on a k-mesh and with its symmetry kept. That widened the gap by 0.02 eV. DD-RSH-CAM's share of exact exchange falls from 100% at short range to 19% at long range, which is the inverse of the crystal's electronic permittivity, and is half way between at 0.3 Å. Where a band edge is made of d levels whose shell isn't full, DD-RSH-CAM's gap can be far too wide: by 1 to 3 eV in the monoxides from MnO to NiO (Liu et al., 2020, J. Phys.: Condens. Matter 32, 015502). In our tests it is 0.7 eV too wide in TiO₂, whose shell is empty, and in LiCoO₂, whose cobalt has no moment, it is 6.5 eV where HSE06 gives 4.2.", "At a charge of +6, some of the holes are in a bond between the host's own O atoms. In DD-RSH-CAM the lowest such bond that we found in the perfect crystal, calculated likewise, has its own level (+2/0) 1.27 eV above the valence-band top. The defect's state in DD-RSH-CAM lies about as low as it would with such holes in such bonds far away (by that bond's energy in the first supercell), so they are taken as the host's, and that method counts no charge from +6 up. Whether a charge more positive than +3 is stable isn't known.", "At each structure's end our DFT code searched for a lower electronic state, with the net spin free. The atoms were held in that search, so it can miss a state that is lower only once they have moved. At a charge of +6 the state that counts is that search's, with four unpaired electrons, and lies 3.62 eV below the state with no net spin from which the search began, which is part of its gain on relaxing. At a charge of +5 the state that counts is that search's, with seven unpaired electrons, and lies 0.06 eV below the state with three unpaired electrons from which the search began, which is part of its gain on relaxing. At a charge of +4 the state that counts is that search's, with six unpaired electrons, and lies 0.08 eV below the state with four unpaired electrons from which the search began, which is part of its gain on relaxing.", "At a charge of +6 the defect was also relaxed from the structure and spin that it has in HSE06, which gave no clearly lower state that it holds tightly. At a charge of +5 the defect was also relaxed from the structure and spin that it has in HSE06, which gave no clearly lower state that it holds tightly. At a charge of +4 the defect was also relaxed from the structure and spin that it has in HSE06, which gave no clearly lower state that it holds tightly. At a charge of +1 the defect was also relaxed from the structure and spin that it has in HSE06, which gave no clearly lower state that it holds tightly. At a charge of 0 the defect was also relaxed from the structure and spin that it has in HSE06, which gave no clearly lower state that it holds tightly.", "With r²SCAN, VASP also relaxed the states that are stable or nearly so in a larger supercell, of 168 atoms whose images lie 12.8 Å apart, and corrected them likewise. That changed their energies by +0.37 eV at +5, +0.27 eV at +4, +0.09 eV at +3, +0.01 eV at +2, 0.00 eV at +1 and +0.02 eV at 0. DD-RSH-CAM wasn't run in that cell, and its energies at those charges are given the same changes. A still larger cell might move a level by up to as much again, either way. Any other charge takes the change of the nearest one that was repeated.", "As the Fermi level rises through the gap, the defect's charge seems to go from +6 to +3, then +2, then +1, then 0. (+6/+3) isn't settled, and came out 1.12 eV above the valence-band top and 4.52 eV below the conduction-band bottom. It takes more than one electron at once (negative U), and there the charge +5 lies 0.85 eV higher and +4 lies 0.40 eV higher. (+3/+2) lies 3.64 eV above the valence-band top and 2.00 eV below the conduction-band bottom. (+2/+1) lies 5.07 eV above the valence-band top and 0.57 eV below the conduction-band bottom. (+1/0) lies 5.24 eV above the valence-band top and 0.40 eV below the conduction-band bottom. No negative state was found to be stable in the gap.", "Counting from the valence-band top, the study from r²SCAN's energies, in HSE06's gap of 4.7 eV, has (+5/+3) at 1.02 eV; (+3/+2) at 2.65 eV; (+2/+1) at 3.73 eV; (+1/0) at 4.12 eV. That puts (+5/+3) 3.72 eV, (+3/+2) 2.09 eV, (+2/+1) 1.01 eV and (+1/0) 0.62 eV below HSE06's conduction-band bottom.", "At a charge of +2, with four unpaired electrons and 92% of the atoms' spin on one Fe, it has 5 O at 1.96 to 2.16 Å. At a charge of +3, with five unpaired electrons and 87% of the atoms' spin on one Fe, it has 6 O at 1.91 to 2.27 Å. At a charge of +1, with three unpaired electrons and 78% of the atoms' spin on one Fe, it has 6 O at 1.94 to 2.33 Å. At a charge of 0, with two unpaired electrons and 65% of the atoms' spin on one Fe, it has 6 O at 1.95 to 2.31 Å. At a charge of +6, with four unpaired electrons and 75% of the atoms' spin on one Fe, it has 6 O at 1.90 to 2.15 Å, and one O atom has moved 0.7 Å towards it, and two O have formed a bond of 1.44 Å.", "The defect's own relaxation in DD-RSH-CAM gained 7.04 eV at +6, 1.18 eV at +5, 0.77 eV at +4, 0.09 eV at +3, 0.06 eV at +2, 0.37 eV at +1 and 0.40 eV at 0.", "At a charge of +2 the defect can capture a hole from the valence-band top, which frees 3.64 eV. The atoms then move, by 1.9 amu^½ Å in mass-weighted distance, and give 1.23 eV to phonons, so the emission peaks at 2.42 eV. Of that relaxation, 0.44 eV is the correction for the cell's size, mostly for the ions' polarisation beyond it. The motion and its forces are only those within the cell. By the forces that set off that motion, the phonons' mean energy is 69 meV, and so the Huang–Rhys factor is 18. That makes the band 0.68 eV wide at half its height in the cold, and 0.73 eV at 300 K. The two states' parabolas cross 1.2 eV up, which is the classical barrier to capture without light. Any error in DD-RSH-CAM's gap passes into these energies. Stiff modes rule the phonons' mean energy, so the Huang–Rhys factor is a lower bound. This isn't the light of a transition within Fe's own d or f shells, which wasn't calculated. This hybrid's light, as it's calculated here, wasn't checked against measurement.", "Where Fe has a partly filled d or f shell, its levels are less sure, since its starting structures and spins come from semilocal functionals, and a hybrid too can misplace such a shell. No run was made at a negative charge, since the search stops where PBEsol shows no level of the defect's own for more electrons, so such a state isn't ruled out. At a charge of +6 the correction for the cell's size is 1.8 eV. It takes the charge as a point, and hasn't been tested here at so high a charge, so what rests on that state is less sure than usual.", "The charge +1 is stable by only 0.08 eV, which is within this method's error, so it may not be stable at all.", "The search can miss holes that are trapped on separate anions, and the hybrid was given a further start for them only where its notes say so, on one choice of atoms. So a state with several holes may lie lower than any here, by some tenths of an eV or more, which would move or add levels on the valence band's side.", "No charge more positive than +6 was calculated, though it may reach one, so a level may be missing, and the formation energy too high."]}, "run_times": ["HSE06 single point, with a search for lower states, in our DFT code, 2 runs (70 to 71 atoms): 562 to 1,035 s each on 8 vCPUs (AMD EPYC, Intel Xeon).", "HSE06 relaxation, with a search for lower states, in our DFT code, 16 runs (70 to 71 atoms): 305 to 4,095 s each on 8 vCPUs (AMD EPYC, Intel Xeon).", "HSE06 band edges of the host in our DFT code (14 atoms): 24 s on 16 vCPUs (AMD EPYC).", "HSE06 relaxation of the host's own cell in our DFT code (14 atoms): 191 s on 8 vCPUs (Intel Xeon).", "HSE06 band edges of the host in our DFT code (14 atoms): 157 s on 8 vCPUs (Intel Xeon).", "DD-RSH-CAM single point, with a search for lower states, in our DFT code, 2 runs (70 to 71 atoms): 770 to 1,209 s each on 8 vCPUs (AMD EPYC, Intel Xeon).", "DD-RSH-CAM relaxation, with a search for lower states, in our DFT code, 17 runs (70 to 71 atoms): 640 to 16,585 s each on 8 vCPUs (AMD EPYC, Intel Xeon).", "DD-RSH-CAM band edges of the host in our DFT code (14 atoms): 86 s on 16 vCPUs (AMD EPYC).", "DD-RSH-CAM relaxation of the host's own cell in our DFT code (14 atoms): 487 s on 8 vCPUs (Intel Xeon).", "DD-RSH-CAM band edges of the host in our DFT code (14 atoms): 159 s on 8 vCPUs (AMD EPYC).", "HSE06 single point of a reference in our DFT code (1 atoms): 72 s on 8 vCPUs (AMD EPYC).", "r²SCAN single point, with a search for lower states, in our DFT code, 6 runs (70 to 71 atoms): 170 to 456 s each on 8 vCPUs (Intel Xeon).", "r²SCAN single point of a reference in our DFT code (1 atoms): 8 s on 8 vCPUs (AMD EPYC)."]}